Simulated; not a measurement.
{"material": "amorphous SiO₂/largely crystalline HfO₂ with an oxide layer of 75% Ti and 25% Li", "family": "dipole layers between amorphous silica and largely crystalline hafnia", "design": {"dopant": "Li", "codopant": "Ti", "share": 75}, "added_cations_1e14_per_cm2": {"Li": 1.81, "Ti": 5.44}, "method": "Learned potentials made this structure. NEP89 quenched the two films, and PET-MAD relaxed them, and then, with every mass set to 25 u, melted the middle of the stack at 5000 K, held it at 3200 K for 4.5 ps, cooled it to 1400 K in 9 ps and then to 100 K, and relaxed it. r²SCAN at 500 eV (PAW, Γ point, dipole correction) then relaxed it for up to 12 steps, towards 0.12 eV/Å. Atoms tagged 0 stayed where the potentials put them, and those tagged 2 moved as one body. The undoped stacks' and crystalline oxides' values were calculated beforehand in the DFT code, with the same PAW files. A threshold shift is the vacuum step of a blank, which is the same stack with a layer of HfO₂, less this stack's.", "check_against_measurements": "This method missed its check: for six elements, differences between mean shifts were 0.32 V off, where 0.25 was allowed and predicting no change gives 0.44. That supports a large change's direction, and not its size. The other quantities are unchecked. No measured shift was compared for Li. Measured with Ti alone, in other stacks: about +0.25 V for 1 nm of its oxide (Maeng et al., Applied Physics Letters 96, 082905, 2010).", "limits": "There is no silicon channel, gate metal or fixed charge, and the layer was put at the interface by hand. The potentials have no explicit long-range electrostatics. PET-MAD's energies favour large dipoles more than r²SCAN's do, so it probably exaggerates differences between layers. The slab's free faces can set its gap. The melt's height is fixed by an assumed volume for each oxide, which the added thickness mostly repeats.", "note": "This is one small glass. Its step scatters from glass to glass by 0.6 to 1.2 V, depending on the layer, so only the mean of many is a prediction. A state's shares are as the DFT code divides it among the atoms, and another division would give other shares.", "zero_of_the_shifts": "The blank only adds HfO₂ to HfO₂, which should shift nothing, yet its vacuum step lies 0.26 ± 0.05 V from that of the stack with no layer, for an unknown cause. So the zero of these shifts is unsure by about that much, and those from the blank were mostly more negative than the measured ones.", "threshold_shift_of_all_cells_V": {"mean": -0.454, "standard_error": 0.077, "cells": 128, "mean_from_the_stack_with_no_layer": -0.189}, "r2SCAN": {"vacuum_step_hafnia_less_silica_eV": -2.014, "slab_gap_eV": 3.663, "highest_filled_state_shares": {"O": 0.95, "Si": 0.0, "Hf": 0.02, "Li": 0.0, "Ti": 0.02}, "lowest_empty_state_shares": {"O": 0.19, "Si": 0.0, "Hf": 0.04, "Li": 0.0, "Ti": 0.77}, "threshold_shift_V": 0.354, "largest_force_left_eV_per_angstrom": 0.101, "dopants": {"Li": {"effective_coordination_number": 3.44, "oxygen_bond_angstrom": 1.996, "share_of_its_oxygens_on_Si": 0.14, "share_of_its_oxygens_on_Hf": 0.71}, "Ti": {"effective_coordination_number": 4.4, "oxygen_bond_angstrom": 1.877, "share_of_its_oxygens_on_Si": 0.28, "share_of_its_oxygens_on_Hf": 0.64}}, "Si_O_Si_bridges": 43, "oxygens_on_one_Si": 10, "O_O_bonds": 0}, "structure_from_the_learned_potentials": {"cell_angstrom": [10.5, 10.5, 29.0], "elements": "O O O O O O Si O O O O Si O Si O O O O O O Si Si O O O Si O O Si Si O O Si O O O Si Si O O O Si O Si O Si O O O O O Si Si Si O O Si Si O Si O Si O Si O O O Si O O O Si O Hf Hf O O Hf O Hf Hf O O Hf O O Hf O O O O O Hf Hf Hf O O O O O O Hf O Hf O O O Hf O Hf O Hf Hf Hf O O Hf O O O O O O Hf O O O O O O O O Hf O O O Hf Hf O O Hf Hf O O O O Li Ti O O O Ti O O Li Ti O Ti O Ti O Ti O O O", "tags": "011100101001001010101011100101000010110010110100011001110010010011011101122211221122222221111111222122221222111221111121211112221121122121222111111111111111111111111", "positions_angstrom": [[5.513, 0.102, 5.765], [9.5, 0.613, 9.934], [9.993, 6.516, 12.445], [6.197, 7.203, 10.789], [1.048, 9.253, 6.528], [4.401, 6.578, 8.653], [4.333, 3.765, 9.896], [0.268, 1.223, 5.724], [5.525, 1.168, 12.764], [9.171, 1.807, 7.71], [7.974, 6.078, 5.596], [5.46, 2.781, 12.534], [6.774, 4.021, 6.574], [9.333, 6.546, 8.337], [7.986, 0.346, 12.195], [2.059, 8.61, 8.842], [9.36, 8.867, 11.344], [5.366, 3.629, 8.656], [9.491, 6.687, 9.918], [2.837, 3.448, 9.215], [5.104, 7.68, 9.64], [8.251, 4.642, 6.374], [4.057, 5.074, 10.882], [7.22, 7.166, 13.558], [7.748, 6.817, 17.496], [6.03, 10.327, 8.779], [4.247, 4.987, 6.611], [6.248, 0.131, 10.336], [10.263, 1.562, 8.862], [2.364, 8.716, 10.394], [8.074, 7.434, 7.783], [4.642, 2.486, 6.357], [9.298, 1.867, 6.09], [9.106, 3.44, 5.652], [0.121, 0.504, 12.259], [2.879, 0.58, 6.264], [6.394, 0.057, 11.962], [1.001, 7.073, 15.87], [4.71, 0.629, 8.238], [7.489, 8.835, 5.669], [2.486, 0.478, 13.401], [4.408, 0.924, 6.648], [1.257, 7.77, 11.102], [1.714, 0.76, 12.033], [7.22, 0.104, 7.725], [3.911, 5.284, 12.503], [5.75, 8.758, 8.542], [9.016, 5.047, 7.764], [2.831, 7.26, 6.708], [1.98, 2.238, 11.425], [2.221, 10.226, 10.894], [1.318, 0.357, 6.644], [1.547, 7.996, 7.435], [1.579, 3.34, 10.295], [4.367, 3.849, 13.194], [1.176, 4.698, 11.05], [7.268, 7.373, 6.349], [4.265, 6.544, 7.031], [5.915, 9.122, 12.515], [5.257, 3.793, 7.043], [1.049, 0.831, 8.181], [6.098, 7.507, 12.43], [5.643, 7.14, 6.389], [7.098, 10.354, 6.114], [5.111, 2.799, 10.947], [3.906, 8.272, 10.577], [0.276, 7.023, 7.717], [9.358, 10.487, 11.412], [4.8, 6.604, 12.936], [0.24, 2.932, 9.511], [8.124, 0.929, 5.452], [10.151, 7.472, 11.169], [2.21, 10.223, 19.724], [0.454, 1.835, 23.118], [0.455, 7.09, 23.116], [5.707, 2.988, 23.539], [2.432, 6.359, 16.035], [2.181, 3.654, 17.862], [9.208, 8.24, 23.54], [9.205, 9.675, 22.012], [0.312, 0.51, 19.431], [9.216, 9.756, 19.899], [2.199, 8.238, 23.542], [7.454, 7.092, 23.121], [7.454, 0.586, 21.531], [3.954, 0.586, 21.529], [2.204, 4.424, 22.019], [5.705, 8.239, 23.548], [9.205, 5.798, 23.489], [7.482, 4.181, 18.191], [0.02, 3.761, 13.521], [3.632, 2.325, 18.421], [7.504, 5.932, 19.331], [10.177, 4.09, 15.403], [5.513, 3.431, 18.123], [2.226, 7.209, 19.52], [7.458, 3.312, 21.724], [3.954, 5.837, 21.534], [0.458, 5.829, 21.536], [4.104, 7.448, 17.662], [0.456, 3.303, 21.727], [3.954, 7.088, 23.12], [5.702, 0.548, 23.486], [2.203, 9.673, 22.011], [1.402, 3.062, 16.06], [0.454, 8.553, 21.718], [2.207, 5.796, 23.49], [5.706, 4.428, 22.015], [9.294, 4.713, 19.935], [4.1, 0.602, 19.347], [0.168, 5.975, 15.032], [5.704, 9.676, 22.016], [9.208, 4.426, 22.018], [0.537, 6.149, 19.363], [5.833, 7.22, 19.372], [0.301, 4.748, 17.778], [9.325, 3.344, 18.401], [4.436, 9.912, 17.831], [2.202, 2.985, 23.547], [5.994, 1.75, 19.114], [3.955, 3.311, 21.73], [8.982, 1.75, 19.495], [0.819, 2.224, 18.541], [4.225, 7.109, 15.657], [8.196, 4.959, 15.358], [9.203, 0.545, 23.484], [3.955, 8.56, 21.731], [0.454, 0.579, 21.532], [1.01, 8.461, 15.03], [6.028, 8.127, 16.122], [7.453, 5.838, 21.536], [9.264, 7.186, 19.433], [7.45, 0.396, 19.468], [9.205, 2.987, 23.544], [5.703, 5.797, 23.489], [5.684, 5.7, 15.326], [7.455, 1.842, 23.114], [3.966, 6.154, 19.345], [7.454, 8.56, 21.73], [2.203, 0.543, 23.483], [3.953, 1.838, 23.115], [9.122, 8.435, 17.771], [5.709, 9.848, 19.96], [2.148, 4.65, 19.757], [0.203, 0.442, 14.919], [5.624, 4.703, 19.842], [2.557, 8.665, 18.284], [2.206, 9.947, 14.907], [2.216, 0.373, 16.468], [10.297, 10.275, 17.613], [5.963, 3.061, 16.209], [7.475, 7.013, 15.461], [9.394, 2.548, 16.535], [3.951, 4.782, 17.793], [9.828, 9.29, 14.55], [6.589, 4.163, 14.947], [8.774, 8.244, 15.72], [5.675, 8.59, 17.963], [0.434, 7.405, 17.403], [0.736, 5.216, 12.739], [6.786, 3.388, 13.255], [0.532, 1.209, 16.393], [2.485, 5.637, 13.149], [7.385, 9.577, 17.945], [3.616, 8.812, 14.907]]}, "structure_after_r2SCAN": {"cell_angstrom": [10.5, 10.5, 29.0], "elements": "O O O O O O Si O O O O Si O Si O O O O O O Si Si O O O Si O O Si Si O O Si O O O Si Si O O O Si O Si O Si O O O O O Si Si Si O O Si Si O Si O Si O Si O O O Si O O O Si O Hf Hf O O Hf O Hf Hf O O Hf O O Hf O O O O O Hf Hf Hf O O O O O O Hf O Hf O O O Hf O Hf O Hf Hf Hf O O Hf O O O O O O Hf O O O O O O O O Hf O O O Hf Hf O O Hf Hf O O O O Li Ti O O O Ti O O Li Ti O Ti O Ti O Ti O O O", "tags": "011100101001001010101011100101000010110010110100011001110010010011011101122211221122222221111111222122221222111221111121211112221121122121222111111111111111111111111", "positions_angstrom": [[5.513, 0.102, 5.765], [9.505, 0.572, 9.904], [10.063, 6.512, 12.45], [6.218, 7.151, 10.735], [1.048, 9.253, 6.528], [4.401, 6.578, 8.653], [4.334, 3.71, 9.88], [0.268, 1.223, 5.724], [5.562, 1.096, 12.763], [9.171, 1.807, 7.71], [7.974, 6.078, 5.596], [5.479, 2.694, 12.458], [6.774, 4.021, 6.574], [9.333, 6.546, 8.337], [8.036, 0.37, 12.183], [2.059, 8.61, 8.842], [9.443, 8.887, 11.43], [5.366, 3.629, 8.656], [9.505, 6.736, 9.921], [2.837, 3.448, 9.215], [5.11, 7.678, 9.625], [8.251, 4.642, 6.374], [4.163, 5.034, 10.859], [7.372, 7.007, 13.406], [7.888, 6.585, 17.341], [6.03, 10.327, 8.779], [4.247, 4.987, 6.611], [6.278, 0.101, 10.336], [10.263, 1.562, 8.862], [2.394, 8.737, 10.38], [8.074, 7.434, 7.783], [4.642, 2.486, 6.357], [9.298, 1.867, 6.09], [9.106, 3.44, 5.652], [0.18, 0.604, 12.2], [2.879, 0.58, 6.264], [6.462, 0.013, 11.954], [1.296, 6.849, 15.694], [4.71, 0.629, 8.238], [7.489, 8.835, 5.669], [2.607, 0.398, 13.288], [4.408, 0.924, 6.648], [1.308, 7.795, 11.124], [1.782, 0.786, 11.974], [7.22, 0.104, 7.725], [4.003, 5.209, 12.467], [5.75, 8.758, 8.542], [9.016, 5.047, 7.764], [2.831, 7.26, 6.708], [2.064, 2.286, 11.434], [2.237, 10.268, 10.802], [1.318, 0.357, 6.644], [1.547, 7.996, 7.435], [1.592, 3.352, 10.296], [4.415, 3.765, 13.147], [1.222, 4.75, 10.987], [7.268, 7.373, 6.349], [4.265, 6.544, 7.031], [6.06, 9.047, 12.499], [5.257, 3.793, 7.043], [1.049, 0.831, 8.181], [6.21, 7.436, 12.364], [5.643, 7.14, 6.389], [7.098, 10.354, 6.114], [5.056, 2.674, 10.897], [3.935, 8.286, 10.585], [0.276, 7.023, 7.717], [9.413, 10.513, 11.41], [4.92, 6.523, 12.952], [0.237, 2.908, 9.562], [8.124, 0.929, 5.452], [10.203, 7.481, 11.18], [2.465, 9.88, 19.514], [0.72, 1.48, 22.9], [0.721, 6.734, 22.898], [5.973, 2.633, 23.322], [2.741, 6.178, 15.858], [2.446, 3.287, 17.651], [9.474, 7.884, 23.323], [9.472, 9.319, 21.794], [0.578, 0.173, 19.213], [9.484, 9.404, 19.68], [2.466, 7.882, 23.324], [7.72, 6.736, 22.903], [7.72, 0.23, 21.314], [4.22, 0.23, 21.312], [2.471, 4.068, 21.801], [5.971, 7.884, 23.331], [9.471, 5.442, 23.272], [7.742, 3.868, 17.983], [0.18, 3.64, 13.369], [3.889, 1.955, 18.196], [7.76, 5.597, 19.13], [10.443, 3.856, 15.272], [5.763, 3.078, 17.895], [2.517, 6.85, 19.286], [7.724, 2.956, 21.507], [4.221, 5.481, 21.316], [0.724, 5.473, 21.319], [4.481, 7.032, 17.441], [0.722, 2.947, 21.509], [4.22, 6.732, 22.903], [5.968, 0.192, 23.268], [2.47, 9.317, 21.793], [1.64, 2.766, 15.85], [0.721, 8.197, 21.5], [2.474, 5.44, 23.273], [5.972, 4.073, 21.797], [9.563, 4.368, 19.73], [4.362, 0.234, 19.119], [0.464, 5.737, 14.869], [5.97, 9.321, 21.799], [9.474, 4.071, 21.8], [0.811, 5.81, 19.148], [6.091, 6.873, 19.262], [0.545, 4.434, 17.556], [9.573, 3.012, 18.216], [4.644, 9.489, 17.659], [2.469, 2.629, 23.33], [6.249, 1.385, 18.86], [4.221, 2.955, 21.512], [9.24, 1.409, 19.291], [1.054, 1.902, 18.344], [4.512, 6.91, 15.366], [8.474, 4.757, 15.194], [9.47, 0.19, 23.267], [4.222, 8.204, 21.514], [0.72, 0.223, 21.315], [1.274, 8.217, 14.836], [6.281, 7.906, 15.888], [7.72, 5.482, 21.319], [9.526, 6.824, 19.216], [7.709, 0.065, 19.253], [9.471, 2.632, 23.326], [5.969, 5.442, 23.271], [5.964, 5.436, 15.193], [7.721, 1.486, 22.896], [4.243, 5.785, 19.121], [7.72, 8.204, 21.512], [2.469, 0.187, 23.265], [4.22, 1.482, 22.897], [9.372, 8.132, 17.598], [5.982, 9.493, 19.742], [2.391, 4.29, 19.54], [0.356, 0.116, 14.743], [5.879, 4.334, 19.625], [2.874, 8.299, 18.042], [2.438, 9.736, 14.712], [2.412, 0.13, 16.282], [10.514, 9.97, 17.411], [6.224, 2.761, 15.99], [7.709, 6.765, 15.28], [9.621, 2.269, 16.326], [4.198, 4.408, 17.579], [10.064, 8.934, 14.328], [6.87, 3.929, 14.794], [9.065, 7.925, 15.562], [5.962, 8.204, 17.804], [0.715, 7.138, 17.226], [0.819, 5.201, 12.713], [6.861, 3.326, 13.04], [0.7, 0.909, 16.189], [2.588, 5.619, 13.078], [7.649, 9.275, 17.732], [3.876, 8.656, 14.744]]}, "run_times": ["melt and quench of 2 cells with the learned potential PET-MAD, 64 runs (165 atoms): 2,270 to 5,485 s each on 4 vCPUs (AMD EPYC, Intel Xeon).", "r²SCAN relaxation, 128 runs (165 atoms): 124 to 843 s each on 16 vCPUs (AMD EPYC, Intel Xeon).", "HSE06 single point, 4 runs (165 atoms): 485 to 1,230 s each on 16 vCPUs (AMD EPYC, Intel Xeon)."]}